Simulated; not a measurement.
{"formula": "RbTlF2", "space_group": "Pmc2_1", "property": "refractive index and optical absorption", "method": {"name": "r²SCAN by independent particles, moved to HSE06's gap, without excitons, local fields, phonons or spin–orbit coupling", "program": "dft", "known_error": "In our tests on 54 crystals with direct gaps over 1.2 eV, it missed the refractive index measured below the gap by 3% on average, while Abbe numbers were about a quarter too high, and absorption near the edge was often only half the measured."}, "notes": ["If p, d or f levels of Tl form a band edge, spin–orbit coupling mixes them, which can brighten a weak or forbidden transition, though not one that parity forbids, and can shrink the spread between polarisations.", "The onsets share the error of HSE06's gap. In our tests on ten halides of Tl or Pb, HSE06 without spin–orbit coupling missed the measured gap by 0.3 eV on average, either way.", "In our tests on five halides of Tl or Pb, HSE06's gap with the coupling was 0.4 to 1.0 eV narrower than the measured one.", "Coordinates of k are in the reciprocal axes of the conventional cell.", "The remaining notes are on the crystal's structure and ground state.", "Without spin–orbit coupling, the gap in r²SCAN of a halide of Tl or Pb is typically about 10% too narrow.", "With spin–orbit coupling a gap in r²SCAN is usually too narrow, so it needn't be nearer the real one than the gap without."], "caution": "Some of these results are doubtful; see the notes after them.", "values": {"refractive_index_at_long_wavelengths": 1.75, "electronic_permittivity": 3.06, "refractive_index_at_589_nm": 1.8, "refractive_index_at_589_nm_by_polarisation": {"along a": 1.81, "along b": 1.81, "along c": 1.77}, "birefringence_at_long_wavelengths": 0.027, "birefringence_at_589_nm": 0.04, "abbe_number": 22, "onset_of_direct_absorption_at_1_per_μm_eV": 4.17, "onset_above_band_gap_eV": 0.22, "onset_of_direct_absorption_at_10_per_μm_eV": 4.31, "direct_absorption_at_589_nm_per_μm": 0, "efficiency_of_an_ideal_solar_cell_0.5_μm_thick_by_direct_absorption_percent": 0.0}, "structure": {"cell": {"a": 3.913, "b": 3.917, "c": 11.524}, "sites": [["Rb", "2a", 0, 0.0027, 0], ["Tl", "2b", 0.5, 0.4978, 0.2458], ["F", "2a", 0, 0.0274, 0.7578], ["F", "2b", 0.5, 0.4971, 0.4557]], "relaxed_in": "r²SCAN", "starting_structure": "a calculated one from the Alexandria database"}, "ground_state": {"method": "r²SCAN", "program": "dft", "energy_above_hull_meV_per_atom": 17, "magnetic_order": "none"}, "notes_on_the_results": {"notes": ["Every transition is moved up by 0.62 eV, which makes the least direct gap 3.96 eV, as in HSE06. That is also its band gap.", "The transition across r²SCAN's least direct gap, at the zone-boundary point k = (0, 0.5, 0), is forbidden or nearly so: its Kane energy 2|p|²/m is under 0.01 eV. The first transition at that point whose mean Kane energy is 1 eV or more lies 0.21 eV higher.", "Some polarisation reaches 1 per μm at 4.16 eV, and at 5.72 eV all of them do, a spread of 1.55 eV. By axis, it is first reached at 4.18 eV along a, 4.16 eV along b and 5.72 eV along c.", "Up to 11 eV, the mean ε₂, smoothed by 0.1 eV, has peaks of 1.6 at 4.5 eV, 3.9 at 5.9 eV, 2.4 at 8.3 eV and 1.8 at 10.9 eV.", "Spin–orbit coupling, which is left out, narrows the least direct gap by 0.18 eV, and may move the onsets by as much."]}, "run_times": {"this_property": ["HSE06 single point with band energies (8 atoms, 36 k-points, bands at 2 k-points): 6 s on 16 vCPUs (AMD EPYC).", "r²SCAN single point with independent-particle optics (8 atoms, 100 k-points, 50-point k-mesh for the optics, 70 bands, k·p interpolation between the k-points): 48 s on 4 vCPUs (Intel Xeon).", "r²SCAN single point with independent-particle optics (8 atoms, 100 k-points, 1 k-point for the optics, 16 empty bands): 19 s on 4 vCPUs (Intel Xeon).", "Together these used 6.1 vCPU-minutes."]}}